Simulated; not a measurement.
{"formula": "BaTiGe2O7", "space_group": "C2", "property": "relaxed structure and formation energy", "method": {"name": "r²SCAN", "program": "dft", "known_error": "On oxides and halides in our tests, it missed measured formation enthalpies by 0.07 eV per atom and volumes by 1% on average. Its competing phases and elements may have used any of our builds. Put on one zero, their energies agreed within 0.13 meV per atom in nine of ten, but about one magnetic run in fifty ended in another state."}, "notes": ["The hull is built from a list of measured and predicted phases of these elements, in the same method. Most of those were relaxed by a learned potential and then loosely by DFT, which in a few left the potential's cell as it was.", "In our tests the cohesive energies of 22 transition metals missed by 0.4 eV per atom on average, and a compound carries its elements' errors in proportion.", "A label such as O1 counts that element's sites, in the structure's order.", "The formation energy is relative to bcc Ba, ω-Ti (lower in r²SCAN than its usual form), diamond Ge and O₂ molecules.", "Our list of phases has no other structure of this formula, so none was compared.", "In a wide-gap oxide of Ti, V, Nb, Ta, Mo or W, the gap in r²SCAN is typically 0 to 15% below the measured edge of absorption, by our tests."], "structure": {"cell": {"a": 7.192, "b": 8.562, "c": 4.822, "beta": 97.46}, "sites": [["Ba", "2a", 0, 0, 0], ["Ti", "2a", 0, 0.5739, 0], ["Ge", "4c", 0.2195, 0.2576, 0.4371], ["O", "2b", 0, 0.1707, 0.5], ["O", "4c", 0.1369, 0.7589, 0.2498], ["O", "4c", 0.1584, 0.4238, 0.228], ["O", "4c", 0.189, 0.614, 0.7707]], "relaxed_in": "r²SCAN", "before_relaxation": {"source": "a guess, made by putting other elements into a known structure and scaling its cell", "space_group": "C2", "cell": {"a": 7.236, "b": 8.979, "c": 4.864, "beta": 100.12}, "sites": [["Ba", "2a", 0, 0, 0], ["Ti", "2a", 0, 0.5961, 0], ["Ge", "4c", 0.2162, 0.2739, 0.4267], ["O", "2b", 0, 0.1945, 0.5], ["O", "4c", 0.1195, 0.7809, 0.2662], ["O", "4c", 0.1789, 0.4417, 0.2368], ["O", "4c", 0.2217, 0.6313, 0.7894]]}}, "values": {"formation_energy_eV_per_atom": -2.458, "energy_above_hull_meV_per_atom": 111, "cohesive_energy_eV_per_atom": 5.58, "band_gap_eV": 3.25, "gap_is_direct": false, "least_direct_gap_eV": 3.32, "density_g_per_cm3": 4.99, "volume_Å3_per_atom": 13.38, "magnetic_order": "none", "dimensions_of_bonding": 3, "is_polar": true, "nearest_neighbours_Å": {"Ge–O": 1.72, "Ti–O": 1.89, "Ba–O": 2.52}, "neighbours": {"Ba": "8 O at 2.52 to 2.89 Å", "Ti": "6 O (2 at 1.89, 2 at 1.96 and 2 at 2.15 Å) [TiO₆ octahedron, uneven bonds, angles 81 to 102°]", "Ge": "4 O (1 at 1.72, 2 at 1.77 and 1 at 1.81 Å) [GeO₄ tetrahedron, angles 102 to 125°]", "O1": "2 Ge at 1.81 Å (131° apart) and 2 Ba at 2.82 Å", "O2": "1 Ge at 1.72 Å, 1 Ti at 2.15 Å (Ge–O–Ti 132°) and 1 Ba at 2.52 Å", "O3": "1 Ge at 1.77 Å, 1 Ti at 1.96 Å (Ge–O–Ti 159°) and 1 Ba at 2.89 Å", "O4": "1 Ge at 1.77 Å, 1 Ti at 1.89 Å (Ge–O–Ti 144°) and 1 Ba at 2.56 Å"}, "shortest_distances_of_other_pairs_Å": {"Ge–Ge": 3.29, "Ba–Ge": 3.31, "Ti–Ge": 3.48, "Ba–Ti": 3.65}, "lowest_mixture_of_other_formulas": [{"formula": "BaGe4O9", "space_group": "P321", "share_of_atoms": 0.636, "formation_energy_eV_per_atom": -2.097, "structure_is_from": "the Materials Project"}, {"formula": "Ba4Ti13O30", "space_group": "Cmce", "share_of_atoms": 0.237, "formation_energy_eV_per_atom": -3.389, "structure_is_from": "the Materials Project"}, {"formula": "BaTiO3", "space_group": "R3m", "share_of_atoms": 0.126, "formation_energy_eV_per_atom": -3.408, "structure_is_from": "the Materials Project"}], "energy_above_that_mixture_meV_per_atom": 111}, "notes_on_the_results": {"notes": ["DFT reaches this structure both by itself and after a learned potential has taken the relaxation's first steps. No distortion of lower symmetry was looked for, except any that an order of spins or orbitals brings, so the crystal may be unstable against one.", "Through its 8 O, Ba shares edges with 3 Ti and 2 Ge, and corners with 2 Ba and 6 Ge. Through its 6 O, Ti shares edges with 3 Ba, and corners with 6 Ge. Through its 4 O, Ge shares an edge with 1 Ba, and corners with 3 Ba, 3 Ti and 1 Ge (Ge–O–Ge 131°).", "No moments survive from a start with parallel spins.", "The band gap is indirect, from the zone-boundary point k = (0, 1, 0.5) to Γ. The least direct gap lies at Γ. Here k is in the reciprocal axes of the conventional cell."]}, "run_times": {"relaxation_and_ground_state": ["The learned potential PET-MAD, first guess at the structure, which DFT may not use (11 atoms): 14 s on 4 vCPUs (AMD EPYC).", "r²SCAN single point, 3 runs (11 atoms): from 25 s (64 k-points, spin-polarised) to 38 s (288 k-points) on 4 vCPUs (AMD EPYC), summing to 88 s.", "r²SCAN relaxation, 2 runs (11 atoms): 23 s (48 k-points, 7 steps) and 24 s (64 k-points, 6 steps) on 4 vCPUs (AMD EPYC).", "r²SCAN single point with band energies (11 atoms, 64 k-points, bands at 131 k-points): 11 s on 16 vCPUs (AMD EPYC).", "r²SCAN single point with band energies (11 atoms, 64 k-points, bands at 40 k-points): 22 s on 4 vCPUs (AMD EPYC).", "Together these used 14 vCPU-minutes."]}}